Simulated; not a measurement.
{"formula": "K2HgThI6", "space_group": "R3", "property": "electric field gradients and quadrupole couplings", "method": {"name": "r²SCAN+rVV10", "program": "dft", "known_error": "These runs use's own PAW data, which differ from the ground state's."}, "notes": ["The gradients are for atoms at rest. Vzz is the tensor's principal value of largest size. A coupling is the size of eQVzz/h, for the isotope's tabulated quadrupole moment Q (Stone, IAEA, INDC(NDS)-0833, 2021). A site's number counts its element's sites in the structure's order.", "Spin–orbit coupling is left out, which can move the gradients at and beside Hg, Th and I. In our tests it moved some heavy elements' by next to nothing, and Bi's in Bi₂Se₃ by over half.", "We haven't compared a gradient at Hg and Th with measurement, so the known error doesn't cover it.", "The remaining notes are on the crystal's structure and ground state.", "The gap of a halide in r²SCAN+rVV10 is typically 25 to 35% too narrow, by our tests.", "With spin–orbit coupling a gap in r²SCAN+rVV10 is usually too narrow, so it needn't be nearer the real one than the gap without."], "caution": "Some of these results are doubtful; see the notes after them.", "values": {"sites": {"K1": {"Vzz_1e21_V_per_m2": 0.22, "asymmetry": 0.0, "isotope": "39K", "quadrupole_coupling_size_MHz": 0.318, "highest_NQR_line_MHz": 0.159}, "K2": {"Vzz_1e21_V_per_m2": -0.66, "asymmetry": 0.0, "isotope": "39K", "quadrupole_coupling_size_MHz": 0.964, "highest_NQR_line_MHz": 0.482}, "Hg": {"Vzz_1e21_V_per_m2": 0.52, "asymmetry": 0.0, "Vzz_axis": "along c (towards a neighbouring K)", "isotope": "201Hg", "quadrupole_coupling_size_MHz": 4.89, "highest_NQR_line_MHz": 2.45}, "Th": {"Vzz_1e21_V_per_m2": -1.67, "asymmetry": 0.0, "isotope": "229Th", "quadrupole_coupling_size_MHz": 125, "highest_NQR_line_MHz": 37.6}, "I1": {"Vzz_1e21_V_per_m2": 10.4, "asymmetry": 0.95, "isotope": "127I", "quadrupole_coupling_size_MHz": 174, "highest_NQR_line_MHz": 46.4}, "I2": {"Vzz_1e21_V_per_m2": 13.1, "asymmetry": 0.61, "isotope": "127I", "quadrupole_coupling_size_MHz": 217, "highest_NQR_line_MHz": 61.3}}}, "structure": {"cell": {"a": 8.31, "c": 24.595}, "sites": [["K", "3a", 0, 0, 0], ["K", "3a", 0, 0, 0.4772], ["Hg", "3a", 0, 0, 0.1527], ["Th", "3a", 0, 0, 0.6519], ["I", "9b", 0.0276, 0.7139, 0.5788], ["I", "9b", 0.0536, 0.3505, 0.3916]], "relaxed_in": "r²SCAN+rVV10", "starting_structure": "a calculated one from the Alexandria database"}, "ground_state": {"method": "r²SCAN+rVV10", "program": "dft", "energy_above_hull_meV_per_atom": 93, "magnetic_order": "none"}, "notes_on_the_results": {"notes": ["Where the asymmetry is near 1, Vzz's sign and axis say little."]}, "run_times": {"this_property": ["r²SCAN+rVV10 single point with electric field gradients (10 atoms, 98 k-points): 31 s on 4 vCPUs (Intel Xeon)."]}}